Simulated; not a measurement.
{"formula": "Ca6Au2In", "space_group": "Immm", "property": "magnetic ground state among collinear orders", "method": {"name": "r²SCAN", "program": "dft", "known_error": "On metals with no moment on V to Ni or in an f shell in our tests, it told rightly whether a magnet has a net moment or is an antiferromagnet in 4 of 7, gave moments to 7 of 18 that have no magnetic order, and made weak magnets' moments several times too large. Its competing phases and elements may have used any of our builds. Put on one zero, their energies agreed within 0.13 meV per atom in nine of ten, but about one magnetic run in fifty ended in another state."}, "notes": ["The moments are spins alone, and a site's is that within a sphere whose radius is about 0.4 of its atom's shortest bond.", "A label such as In2 counts that element's sites, in the structure's order.", "The values with spin–orbit coupling rest on a further run, with no atom moved and the spins started along c. All the others leave it out."], "caution": "Some of these results are doubtful; see the notes after them.", "values": {"magnetic_order": "ferromagnetic", "kind_of_order_is_decided_in_this_method": false, "net_moment_μB_per_formula_unit": 0.09, "magnetisation_T": 0.004, "site_moments_μB": {"In2": 0.06}, "spin_polarisation_at_fermi_level_percent": -5, "with_spin_orbit": {"net_spin_moment_μB_per_formula_unit": 0.04}, "without_it_on_the_same_k_points": {"net_spin_moment_μB_per_formula_unit": 0.12}, "list_of_orders": [{"order": "parallel spins", "energy_meV_per_magnetic_atom": 0}, {"order": "no moments", "energy_meV_per_magnetic_atom": 5.6}]}, "structure": {"cell": {"a": 9.651, "b": 10.254, "c": 11.164}, "sites": [["Ca", "8l", 0, 0.3099, 0.2433], ["Ca", "8m", 0.1885, 0, 0.1581], ["Ca", "8n", 0.2909, 0.3226, 0], ["Au", "4g", 0, 0.1823, 0], ["Au", "4i", 0, 0, 0.3657], ["In", "2b", 0, 0.5, 0.5], ["In", "2d", 0.5, 0, 0.5]], "relaxed_in": "r²SCAN", "starting_structure": "a calculated one from the Alexandria database"}, "ground_state": {"method": "r²SCAN", "program": "dft", "energy_above_hull_meV_per_atom": 32}, "notes_on_the_results": {"notes": ["By their coarse meshes of k-points, the list's energies can be several meV off.", "The polarisation is averaged over about 0.1 eV, and is negative since it favours the minority spin.", "The magnetic order is undecided, since no order with opposed spins was tried. The values are for parallel spins. DFT often gives a metal weak moments that the real one lacks, so this one's may not be real.", "This is the lowest state found from two collinear starts. The list's distances and energies, per magnetic atom, are from rougher runs with fewer k-points, on the structure relaxed from parallel spins. With the full k-points, and relaxed only where that promised a gain, the best other state lies 7.9 meV per magnetic atom higher. The atoms that count as magnetic here are half of the In."]}}